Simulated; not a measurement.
{"formula": "Cs2V5O13", "space_group": "I4mm", "property": "relaxed structure and formation energy", "method": {"name": "r²SCAN+U (U = 1 eV on V)", "program": "dft", "known_error": "On oxides and halides with a U in our tests, it missed measured formation enthalpies by 0.03 eV per atom and volumes by 1% on average. Its competing phases and elements may have used any of our builds. Put on one zero, their energies agreed within 0.13 meV per atom in nine of ten, but about one magnetic run in fifty ended in another state."}, "notes": ["The hull is built from a list of measured and predicted phases of these elements, in the same method. Most of those were relaxed by a learned potential and then loosely by DFT, which in a few left the potential's cell as it was.", "The energies of the metals with a U, and of O₂, F₂ and Cl₂, each have a shift that is fitted to measured formation enthalpies.", "A label such as V1 counts that element's sites, in the structure's order.", "The formation energy is relative to bcc Cs, V's fitted energy and O₂'s fitted energy.", "Our list of phases has no other structure of this formula, so none was compared.", "Its gap is called direct or indirect in the zone of the magnetic cell, which is twice as large as the crystal's primitive cell and folds its bands.", "In our tests on six oxides and oxyhalides of Ti or V with one d electron, the gap in r²SCAN with a U was 0.1 to 0.7 eV too narrow in three, but about 0.8 too wide in the three whose measured gaps are only 0.1 to 0.2 eV.", "r²SCAN+U can choose the wrong magnetic order, or give one to a crystal that really has none.", "A U can give moments to a compound with one d electron that really has none, as it does the metal SrVO₃, and VO₂, whose ions really pair."], "caution": "Some of these results are doubtful; see the notes after them.", "values": {"formation_energy_eV_per_atom": -2.421, "energy_above_hull_meV_per_atom": 0, "band_gap_eV": 1.46, "gap_is_direct": false, "least_direct_gap_eV": 1.49, "density_g_per_cm3": 3.38, "volume_Å3_per_atom": 17.9, "magnetic_order": "antiferromagnetic", "kind_of_order_is_decided_in_this_method": true, "net_moment_μB_per_formula_unit": 0.0, "dimensions_of_bonding": 3, "is_polar": true, "nearest_neighbours_Å": {"V–O": 1.59, "Cs–O": 3.15}, "neighbours": {"Cs": "12 O at 3.15 to 3.62 Å [2 more O at 3.92 Å]", "V1": "5 O (1 at 1.59 and 4 at 1.94 Å) [VO₅ square pyramid]", "V2": "4 O (1 at 1.60, 1 at 1.70 and 2 at 1.79 Å) [VO₄ tetrahedron, uneven bonds]", "O1": "1 V at 1.59 Å", "O2": "2 V at 1.70 and 1.94 Å (149° apart) and 2 Cs at 3.38 Å", "O3": "1 V at 1.60 Å and 2 Cs at 3.15 Å", "O4": "2 V at 1.79 Å (154° apart) and 2 Cs at 3.29 and 3.62 Å"}, "shortest_distances_of_other_pairs_Å": {"V–V": 3.48}, "lowest_mixture_of_other_formulas": [{"formula": "CsV3O8", "space_group": "P2_1/m", "share_of_atoms": 0.6, "formation_energy_eV_per_atom": -2.386, "structure_is_from": "the Materials Project"}, {"formula": "CsV2O5", "space_group": "P2_1/c", "share_of_atoms": 0.4, "formation_energy_eV_per_atom": -2.47, "structure_is_from": "the Materials Project"}], "energy_above_that_mixture_meV_per_atom": -2}, "measured": ["Measured: density 3.39 g/cm³ (tetragonal)."], "structure": {"cell": {"a": 7.812, "c": 11.732}, "sites": [["Cs", "4b", 0, 0.5, 0], ["V", "2a", 0, 0, 0.1046], ["V", "8c", 0.2228, 0.2228, 0.7512], ["O", "2a", 0, 0, 0.9687], ["O", "8c", 0.17, 0.17, 0.1477], ["O", "8c", 0.2147, 0.2147, 0.3745], ["O", "8d", 0.2666, 0, 0.7333]], "relaxed_in": "r²SCAN+U (U = 1 eV on V)", "before_relaxation": {"source": "a calculated one from the Materials Project", "space_group": "I4mm", "cell": {"a": 7.798, "c": 11.592}, "sites": [["Cs", "4b", 0, 0.5, 0], ["V", "2a", 0, 0, 0.1024], ["V", "8c", 0.2238, 0.2238, 0.7522], ["O", "2a", 0, 0, 0.9632], ["O", "8c", 0.1691, 0.1691, 0.1455], ["O", "8c", 0.211, 0.211, 0.3773], ["O", "8d", 0.2687, 0, 0.7353]]}}, "notes_on_the_results": {"notes": ["DFT reaches this structure both by itself and after a learned potential has taken the relaxation's first steps. No distortion of lower symmetry was looked for, except any that an order of spins or orbitals brings, so the crystal may be unstable against one.", "Through its 5 O, V1 shares corners with 4 V (V–O–V 149°). Through its 4 O, V2 shares corners with 3 V (V–O–V 149 to 154°). That count leaves out Cs.", "The relaxed crystal is itself among the listed phases, one from the Materials Project, and the Materials Project or the COD lists a sample in its space group.", "Occupations of the d shells' natural orbitals, out of 1 for each spin, with U = 1 eV on V: V1, majority 0.88, 0.37, 0.31 × 2, 0.24 and minority 0.32, 0.26 × 2, 0.23, 0.09; V2, majority 0.39, 0.34 × 2, 0.32, 0.27 and minority 0.38, 0.34, 0.32, 0.29, 0.27.", "The electrons with a U may settle in several states, and this is the lowest that a search found in this cell."]}, "run_times": {"relaxation_and_ground_state": ["r²SCAN+U single point, 13 runs: from 10 s (20 atoms, 3×3×3 k-mesh, light settings) to 2.2 min (20 atoms, 5×5×5 k-mesh, spin-polarised) on 4 vCPUs, summing to 8.3 min.", "r²SCAN+U single point, 6 runs: from 20 s (40 atoms, 16 k-points, spin-polarised, light settings) to 5.3 min (40 atoms, 256 k-points, spin-polarised) on 16 vCPUs (AMD EPYC), summing to 9.8 min.", "r²SCAN+U search for the lowest filling of the orbitals, 3 runs (spin-polarised, light settings): from 8 s (20 atoms, 2×2×2 k-mesh) to 37 s (40 atoms, 4 k-points) on 4 vCPUs, summing to 61 s.", "r²SCAN+U relaxation, 4 runs (20 atoms): from 16 s (16 k-points, spin-polarised, 6 steps) to 39 s (3×3×3 k-mesh, spin-polarised, 8 steps) on 4 vCPUs, summing to 95 s.", "r²SCAN+U single point with band energies, 2 runs (40 atoms, 256 k-points, spin-polarised): 2.6 min (bands at 34 k-points) and 2.7 min (bands at 39 k-points) on 16 vCPUs (AMD EPYC).", "Together these used 4.8 vCPU-hours."]}}